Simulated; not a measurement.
{"material": "amorphous SiO₂/largely crystalline HfO₂ with an oxide layer of 75% B and 25% Lu", "family": "dipole layers between amorphous silica and largely crystalline hafnia", "design": {"dopant": "Lu", "codopant": "B", "share": 75}, "added_cations_1e14_per_cm2": {"B": 5.44, "Lu": 1.81}, "method": "Learned potentials made this structure. NEP89 quenched the two films, and PET-MAD relaxed them, and then, with every mass set to 25 u, melted the middle of the stack at 5000 K, held it at 3200 K for 4.5 ps, cooled it to 1400 K in 9 ps and then to 100 K, and relaxed it. r²SCAN at 500 eV (PAW, Γ point, dipole correction) then relaxed it for up to 12 steps, towards 0.12 eV/Å. Atoms tagged 0 stayed where the potentials put them, and those tagged 2 moved as one body. The undoped stacks' and crystalline oxides' values were calculated beforehand in the DFT code, with the same PAW files. A threshold shift is the vacuum step of a blank, which is the same stack with a layer of HfO₂, less this stack's.", "check_against_measurements": "This method missed its check: for six elements, differences between mean shifts were 0.32 V off, where 0.25 was allowed and predicting no change gives 0.44. That supports a large change's direction, and not its size. The other quantities are unchecked. No measured shift was compared for B. No measured shift was compared for Lu.", "limits": "There is no silicon channel, gate metal or fixed charge, and the layer was put at the interface by hand. The potentials have no explicit long-range electrostatics. PET-MAD's energies favour large dipoles more than r²SCAN's do, so it probably exaggerates differences between layers. The slab's free faces can set its gap. The melt's height is fixed by an assumed volume for each oxide, which the added thickness mostly repeats.", "note": "This is one small glass. Its step scatters from glass to glass by 0.6 to 1.2 V, depending on the layer, so only the mean of many is a prediction. A state's shares are as the DFT code divides it among the atoms, and another division would give other shares.", "zero_of_the_shifts": "The blank only adds HfO₂ to HfO₂, which should shift nothing, yet its vacuum step lies 0.26 ± 0.05 V from that of the stack with no layer, for an unknown cause. So the zero of these shifts is unsure by about that much, and those from the blank were mostly more negative than the measured ones. This layer's mean shift is negative from the blank and positive from the stack with no layer, so the calculation doesn't show which way it moves a threshold.", "threshold_shift_of_all_cells_V": {"mean": -0.133, "standard_error": 0.079, "cells": 128, "mean_from_the_stack_with_no_layer": 0.132}, "r2SCAN": {"vacuum_step_hafnia_less_silica_eV": -0.386, "slab_gap_eV": 3.833, "highest_filled_state_shares": {"O": 0.96, "Si": 0.0, "Hf": 0.04, "B": 0.0, "Lu": 0.0}, "lowest_empty_state_shares": {"O": 0.39, "Si": 0.01, "Hf": 0.58, "B": 0.01, "Lu": 0.01}, "threshold_shift_V": -1.028, "largest_force_left_eV_per_angstrom": 0.301, "dopants": {"B": {"effective_coordination_number": 3.07, "oxygen_bond_angstrom": 1.381, "share_of_its_oxygens_on_Si": 0.39, "share_of_its_oxygens_on_Hf": 0.56}, "Lu": {"effective_coordination_number": 5.55, "oxygen_bond_angstrom": 2.206, "share_of_its_oxygens_on_Si": 0.45, "share_of_its_oxygens_on_Hf": 0.55}}, "Si_O_Si_bridges": 41, "oxygens_on_one_Si": 14, "O_O_bonds": 0}, "structure_from_the_learned_potentials": {"cell_angstrom": [10.5, 10.5, 28.0], "elements": "O O O O O Si Si O Si Si Si O Si Si O O O Si O Si Si O O Si Si Si O O O O O Si O O O O O O O O Si O O O Si O O O O O O O O Si O O O Si Si O Si Si Si O Si O Si O O O O O Hf O O O Hf O Hf O O O O O O O Hf O O O Hf Hf O O O O Hf O O O O O O Hf Hf O Hf O Hf O O Hf O O Hf Hf O O Hf O Hf O Hf O Hf O Hf O O Hf O Hf O O Hf O O O O O O O Hf Hf B O B O B Lu O B O O Lu B O O O O O O O B", "tags": "10101100000011110010110100110001001100111010000101011100101101001011011021122222121211221221222121211111111222211122211221121112221212122121121111111111111111111111", "positions_angstrom": [[8.356, 7.479, 10.762], [6.463, 9.793, 5.099], [7.792, 5.153, 12.063], [7.145, 3.904, 5.48], [3.756, 3.587, 13.234], [9.408, 0.838, 8.933], [5.062, 9.721, 5.937], [4.737, 3.018, 6.023], [2.286, 0.317, 6.016], [1.471, 7.931, 7.285], [6.609, 5.971, 8.372], [3.157, 4.156, 7.753], [2.226, 7.532, 10.091], [8.82, 5.978, 11.132], [1.424, 8.171, 8.854], [9.102, 0.589, 13.445], [5.326, 6.929, 7.997], [5.747, 4.28, 6.214], [3.843, 7.636, 10.241], [3.699, 2.698, 7.213], [0.329, 9.674, 11.343], [5.183, 3.189, 10.913], [3.79, 0.089, 5.38], [4.908, 4.124, 12.219], [8.681, 3.822, 6.048], [6.807, 9.943, 8.366], [10.105, 10.203, 9.943], [5.944, 7.753, 11.81], [4.597, 8.189, 5.827], [6.177, 4.528, 7.765], [0.676, 4.201, 8.392], [4.049, 2.321, 10.037], [8.748, 3.639, 7.667], [8.982, 10.395, 5.16], [1.508, 8.528, 11.215], [6.3, 6.023, 9.963], [1.889, 9.407, 6.728], [8.011, 6.479, 7.651], [9.757, 2.297, 9.619], [7.772, 0.692, 8.868], [2.145, 4.494, 9.014], [4.516, 2.015, 8.432], [6.461, 9.86, 15.599], [9.978, 0.842, 7.376], [9.97, 1.032, 5.76], [5.452, 10.163, 7.476], [8.366, 7.775, 5.337], [2.69, 3.371, 10.084], [2.732, 6.909, 7.033], [0.67, 0.613, 12.151], [0.962, 0.732, 5.152], [2.199, 0.119, 14.613], [3.431, 1.24, 11.021], [2.874, 1.291, 15.458], [9.45, 2.54, 5.401], [2.49, 1.681, 6.89], [4.432, 5.588, 11.714], [7.912, 9.303, 5.678], [7.175, 8.576, 11.133], [6.56, 9.096, 9.713], [9.066, 6.73, 6.392], [5.091, 6.772, 10.846], [4.341, 6.862, 6.688], [4.889, 5.607, 5.783], [5.176, 10.484, 16.28], [9.337, 5.275, 5.71], [9.711, 3.783, 8.944], [7.631, 9.727, 12.135], [0.046, 7.358, 6.722], [2.054, 5.908, 9.821], [9.175, 4.978, 9.917], [7.828, 9.237, 7.312], [9.648, 9.095, 21.361], [7.296, 4.986, 18.298], [2.328, 0.966, 16.938], [0.261, 0.345, 21.082], [6.979, 7.345, 22.452], [5.828, 2.095, 22.891], [4.389, 2.093, 21.372], [3.02, 9.086, 22.834], [1.949, 5.554, 19.083], [0.576, 5.595, 22.897], [9.817, 5.718, 19.164], [5.829, 5.598, 22.891], [5.769, 4.577, 16.279], [1.697, 9.518, 18.431], [6.98, 3.846, 22.457], [3.019, 5.59, 22.845], [4.361, 9.068, 19.25], [0.261, 3.843, 21.085], [9.645, 2.095, 21.364], [9.862, 7.409, 14.134], [2.983, 0.343, 20.886], [5.508, 3.843, 21.076], [3.02, 2.086, 22.85], [0.974, 4.252, 12.141], [9.647, 5.595, 21.36], [4.191, 2.297, 19.234], [0.576, 2.092, 22.901], [9.566, 2.055, 19.243], [5.662, 0.63, 17.726], [0.962, 8.206, 14.723], [10.134, 6.261, 12.103], [1.633, 9.382, 16.211], [7.577, 5.761, 16.415], [0.573, 3.648, 17.664], [0.796, 7.084, 18.977], [5.51, 7.341, 21.066], [4.391, 5.591, 21.371], [2.986, 7.331, 20.886], [8.267, 2.099, 22.829], [4.995, 7.451, 18.265], [3.889, 6.724, 16.753], [4.825, 5.634, 19.155], [1.728, 7.34, 22.471], [1.726, 3.84, 22.477], [8.236, 3.845, 20.872], [7.084, 2.442, 18.27], [5.529, 3.88, 18.32], [8.236, 0.349, 20.872], [6.977, 0.346, 22.455], [9.047, 7.246, 16.1], [10.41, 0.26, 18.635], [8.267, 9.096, 22.822], [2.235, 3.528, 18.853], [1.604, 1.594, 19.163], [3.254, 0.338, 18.735], [2.984, 3.833, 20.893], [0.577, 9.093, 22.898], [4.393, 9.091, 21.363], [9.853, 8.971, 12.466], [1.728, 0.341, 22.473], [9.881, 8.949, 19.267], [0.264, 7.346, 21.077], [3.94, 4.246, 15.388], [5.828, 9.095, 22.885], [8.268, 5.599, 22.824], [3.644, 3.75, 17.326], [8.238, 7.343, 20.87], [6.737, 7.641, 17.273], [2.316, 5.426, 15.646], [5.506, 0.345, 21.07], [9.07, 3.867, 18.498], [8.154, 9.14, 16.373], [2.572, 6.48, 16.508], [6.056, 4.376, 13.379], [10.295, 1.144, 13.214], [0.066, 5.36, 14.13], [8.703, 9.766, 13.087], [0.4, 3.762, 15.521], [0.281, 2.238, 13.83], [7.189, 5.171, 13.285], [2.441, 2.815, 15.126], [8.031, 0.246, 17.765], [2.056, 2.434, 12.294], [6.982, 1.105, 17.98], [1.59, 7.303, 17.039], [8.515, 8.967, 14.332], [10.233, 9.991, 16.671], [7.648, 5.893, 14.322], [3.948, 9.503, 16.717], [4.52, 1.266, 15.438], [8.93, 4.259, 16.446], [0.299, 5.17, 12.774]]}, "structure_after_r2SCAN": {"cell_angstrom": [10.5, 10.5, 28.0], "elements": "O O O O O Si Si O Si Si Si O Si Si O O O Si O Si Si O O Si Si Si O O O O O Si O O O O O O O O Si O O O Si O O O O O O O O Si O O O Si Si O Si Si Si O Si O Si O O O O O Hf O O O Hf O Hf O O O O O O O Hf O O O Hf Hf O O O O Hf O O O O O O Hf Hf O Hf O Hf O O Hf O O Hf Hf O O Hf O Hf O Hf O Hf O Hf O O Hf O Hf O O Hf O O O O O O O Hf Hf B O B O B Lu O B O O Lu B O O O O O O O B", "tags": "10101100000011110010110100110001001100111010000101011100101101001011011021122222121211221221222121211111111222211122211221121112221212122121121111111111111111111111", "positions_angstrom": [[8.339, 7.322, 10.771], [6.463, 9.793, 5.099], [7.606, 4.987, 11.967], [7.145, 3.904, 5.48], [3.613, 3.613, 13.03], [9.412, 0.776, 8.925], [5.062, 9.721, 5.937], [4.737, 3.018, 6.023], [2.286, 0.317, 6.016], [1.471, 7.931, 7.285], [6.609, 5.971, 8.372], [3.157, 4.156, 7.753], [2.289, 7.452, 10.042], [8.709, 5.794, 11.101], [1.415, 8.091, 8.852], [9.362, 0.102, 13.627], [5.326, 6.929, 7.997], [5.747, 4.28, 6.214], [3.897, 7.62, 10.119], [3.699, 2.698, 7.213], [0.365, 9.469, 11.23], [5.181, 3.199, 10.829], [3.79, 0.089, 5.38], [4.822, 4.124, 12.108], [8.681, 3.822, 6.048], [6.807, 9.943, 8.366], [10.103, 10.078, 9.861], [5.929, 7.746, 11.787], [4.597, 8.189, 5.827], [6.177, 4.528, 7.765], [0.676, 4.201, 8.392], [4.07, 2.273, 10.011], [8.748, 3.639, 7.667], [8.982, 10.395, 5.16], [1.628, 8.428, 11.165], [6.299, 6.006, 9.946], [1.889, 9.407, 6.728], [8.011, 6.479, 7.651], [9.788, 2.224, 9.593], [7.769, 0.695, 8.854], [2.149, 4.426, 9.027], [4.516, 2.015, 8.432], [6.712, 8.89, 15.374], [9.978, 0.842, 7.376], [9.97, 1.032, 5.76], [5.452, 10.163, 7.476], [8.366, 7.775, 5.337], [2.69, 3.262, 10.044], [2.732, 6.909, 7.033], [0.712, 0.367, 12.048], [0.962, 0.732, 5.152], [2.308, -0.558, 14.371], [3.537, 1.134, 10.972], [3.231, 0.536, 15.089], [9.45, 2.54, 5.401], [2.49, 1.681, 6.89], [4.423, 5.611, 11.659], [7.912, 9.303, 5.678], [7.226, 8.488, 11.149], [6.656, 9.078, 9.725], [9.066, 6.73, 6.392], [5.104, 6.78, 10.805], [4.341, 6.862, 6.688], [4.889, 5.607, 5.783], [5.381, 9.537, 15.899], [9.337, 5.275, 5.71], [9.724, 3.71, 8.934], [7.778, 9.502, 12.238], [0.046, 7.358, 6.722], [2.114, 5.831, 9.842], [9.067, 4.863, 9.856], [7.828, 9.237, 7.312], [9.997, 8.248, 21.073], [7.549, 4.14, 18.163], [2.886, 0.224, 16.635], [0.61, -0.502, 20.794], [7.328, 6.497, 22.164], [6.177, 1.248, 22.604], [4.738, 1.246, 21.084], [3.369, 8.239, 22.546], [2.195, 4.757, 18.818], [0.925, 4.748, 22.609], [10.067, 4.866, 18.886], [6.178, 4.751, 22.604], [6.061, 3.848, 16.095], [2.075, 8.824, 18.115], [7.329, 2.998, 22.169], [3.368, 4.742, 22.557], [4.688, 8.264, 18.94], [0.61, 2.996, 20.797], [9.994, 1.248, 21.076], [10.064, 6.789, 14.062], [3.332, -0.504, 20.598], [5.858, 2.996, 20.788], [3.369, 1.238, 22.562], [0.74, 3.763, 11.785], [9.996, 4.748, 21.072], [4.53, 1.511, 18.955], [0.925, 1.245, 22.613], [9.852, 1.184, 18.966], [5.752, -0.158, 17.33], [1.265, 7.442, 14.507], [10.064, 5.862, 12.048], [1.91, 8.683, 15.951], [7.832, 5.016, 16.337], [0.811, 2.802, 17.489], [0.975, 6.249, 18.682], [5.859, 6.494, 20.778], [4.74, 4.744, 21.083], [3.335, 6.484, 20.598], [8.616, 1.252, 22.541], [5.099, 6.676, 17.845], [4.112, 5.752, 16.204], [5.043, 4.889, 18.816], [2.077, 6.493, 22.183], [2.076, 2.993, 22.189], [8.585, 2.998, 20.584], [7.264, 1.603, 17.958], [5.771, 3.097, 18.073], [8.585, -0.498, 20.584], [7.326, -0.502, 22.167], [9.361, 6.523, 16.025], [10.831, -0.539, 18.439], [8.616, 8.248, 22.534], [2.514, 2.751, 18.588], [1.954, 0.799, 18.887], [3.658, -0.415, 18.46], [3.333, 2.986, 20.605], [0.926, 8.246, 22.611], [4.742, 8.244, 21.075], [9.983, 8.652, 12.317], [2.078, -0.506, 22.185], [10.259, 8.09, 18.975], [0.613, 6.498, 20.789], [4.2, 3.743, 15.194], [6.178, 8.248, 22.597], [8.617, 4.752, 22.536], [3.882, 3.011, 17.049], [8.587, 6.496, 20.582], [6.93, 6.811, 17.112], [2.301, 4.616, 15.473], [5.856, -0.502, 20.782], [9.298, 2.996, 18.292], [8.394, 8.376, 16.272], [2.728, 5.692, 16.188], [5.918, 4.223, 13.361], [10.461, 0.735, 13.223], [0.106, 4.719, 13.928], [8.926, 9.335, 13.103], [0.631, 3.183, 15.407], [0.467, 1.834, 13.806], [7.142, 4.891, 13.241], [2.935, 2.076, 14.727], [8.092, -0.618, 17.571], [2.103, 2.189, 12.242], [7.085, 0.283, 17.672], [1.952, 6.601, 16.843], [8.818, 8.38, 14.253], [10.529, 9.302, 16.49], [7.779, 5.407, 14.283], [4.225, 8.466, 16.352], [4.82, 0.199, 14.893], [9.181, 3.529, 16.269], [0.191, 4.642, 12.565]]}, "run_times": ["melt and quench of 2 cells with the learned potential PET-MAD, 64 runs (164 atoms): 1,990 to 3,538 s each on 4 vCPUs (AMD EPYC, Intel Xeon).", "r²SCAN relaxation, 128 runs (164 atoms): 103 to 1,039 s each on 16 vCPUs (AMD EPYC, Intel Xeon).", "HSE06 single point, 4 runs (164 atoms): 439 to 869 s each on 16 vCPUs (AMD EPYC, Intel Xeon)."]}